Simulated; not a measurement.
{"formula": "AuRhSe4", "space_group": "P2/m", "property": "optical response and colour of a metal", "method": {"name": "r²SCAN", "program": "dft", "known_error": "In our tests on 21 metals, its reflectance near 633 nm missed the measured one by 4 percentage points in the median, but by 19 to 28 in copper, TiN and AuAl₂, and in an earlier test by 38 in VN."}, "notes": ["The spectrum is that of independent particles, without local fields or spin–orbit coupling. The free electrons' damping isn't calculated, but taken as 0.1 eV. The transitions between bands are smeared by 0.1 eV, and their lifetimes, which would smooth peaks and dips, are left out.", "A reflectance is a flat surface's at normal incidence, and the colour is that of its mirror reflection in daylight. They and ε are means over polarisations. The film is free-standing and has that mean ε, and the sunlight is AM1.5G. The sphere is far smaller than the wavelength, and a value for a range is a mean over photon energy."], "caution": "Some of these results are doubtful; see the notes after them.", "structure": {"cell": {"a": 4.911, "b": 3.721, "c": 7.247, "beta": 91.55}, "sites": [["Au", "1a", 0, 0, 0], ["Rh", "1f", 0, 0.5, 0.5], ["Se", "2m", 0.301, 0, 0.3974], ["Se", "2n", 0.2069, 0.5, 0.8181]], "relaxed_in": "r²SCAN", "starting_structure": "a guess, made by putting other elements into another crystal's structure, and relaxing or resizing it with learned potentials"}, "values": {"unscreened_plasma_energy_of_free_electrons_eV": null, "polarisation_of_plasmon_and_onset": "none, as they are those of the mean ε", "lowest_plasmon_eV": null, "interband_onset_eV": 0.74, "reflectance_percent": {"450 nm": 48, "550 nm": 49, "633 nm": 49, "650 nm": 50}, "permittivity_at_633_nm": {"ε1": 11, "ε2": 21}, "interband_ε2": {"0.5 eV": 0.0, "0.75 eV": 1.1, "1 eV": 6.6, "1.25 eV": 11, "1.5 eV": 17, "2 eV": 20, "3 eV": 13, "5 eV": 5.5}, "colour_CIELAB": {"L*": 76, "a*": -1, "b*": 2, "C*": 2}, "sunlight_absorbed_by_an_opaque_piece_percent": 53, "daylight_through_a_10_nm_film_percent": 23, "width_of_hyperbolic_range_eV": 0.0, "absorption_of_a_small_sphere_in_water_um2_per_um3": {"400 to 700 nm": 11, "700 to 1350 nm": 1.9}, "mean_interband_ε2_from_800_to_2500_nm": 7.2}, "ground_state": {"method": "r²SCAN", "program": "dft", "energy_above_hull_meV_per_atom": 0, "magnetic_order": "none"}, "notes_on_the_results": {"notes": ["In this method it is a semimetal, whose few free carriers depend on how the Fermi level is smeared. Their plasma energy comes out under 0.1 eV, which is too rough to count as a value, and the plasmon gets none either.", "Up to 8 eV, the mean ε₂ of the transitions between bands has local peaks of 22 at 1.8 eV and 7.8 at 5.6 eV. It first reaches 1 at 0.74 eV.", "At 633 nm, by axis, ε is 6.7 + 31i along b, 8.9 + 19i at 28° from a and 18 + 12i at 30° from c. Depending on the polarisation, the reflectance runs from 41 to 58%, a contrast of 16 points by the unrounded values.", "The absorption of a small sphere of it in water has no strong, clear peak between 0.5 and 5 eV, but rises to 61 μm² per μm³ by 5 eV. The sphere's plasmon needs ε₁ near −3.5 and a small ε₂.", "From 6.01 eV to 8 eV, the highest that is looked at, ε₁ is negative for one polarisation and positive for another, and that is the widest of several such stretches. But to count as hyperbolic it has to be larger in size than ε₂ in both, and no such range is 0.05 eV wide. Within that stretch it comes nearest at 7.56 eV, where ε is −1.3 + 4.2i along b and 1.3 + 4.1i at 15° from a.", "The remaining notes are on the crystal's structure and ground state.", "The ground state's bands, in r²SCAN, touch or overlap only slightly, and that functional can close a real gap."]}, "run_times": {"this_property": ["r²SCAN single point with independent-particle optics (6 atoms, 432 k-points, 43 empty bands): 6.1 min on 4 vCPUs (AMD EPYC)."]}}